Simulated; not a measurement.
{"about": "The threshold displacement energy is the least kinetic energy that one atom of a crystal has to be given for a defect to be left behind. It decides which ions and electrons damage the crystal in plasma etching, ion implantation and electron microscopy, and it depends strongly on the direction of the kick. This record gathers one atom's thresholds in all the directions that were calculated, each of which has a record of its own. Simulators of implantation and radiation damage take the mean over directions. The damage may be among any of the crystal's elements, and not only the struck one.", "case": "Ga, bonded to 4 N, in GaN (wurtzite structure)", "method": "Born–Oppenheimer molecular dynamics in r²SCAN, in VASP (plane waves to 400 eV, the PAW files Ga_d_GW, N_GW_new, the Γ point alone, no spin, and Gaussian smearing of 0.1 eV), in a cell of 192 atoms at the lattice constants of r²SCAN. One atom of the relaxed crystal is given the kick, and our own velocity Verlet integrator moves the atoms on VASP's forces. Friction on the half of the atoms that lie farthest from the kick stands in for the rest of the crystal. A trajectory ends once every atom is back on a site of its own element, though not necessarily its first one, or once the damage has stopped changing. What is left is then relaxed, and counts as damage if an atom is still out of place and the cell lies over 0.5 eV above the perfect one. The kick is raised in strides of 20%, or more while no atom gets far, and the first stride that leaves damage is halved. Where an atom first went over 1.8 bonds and came back, at under two thirds of the threshold, the kicks 9.5% on either side are tried too.", "limits": "The nuclei are classical and start at rest, with no thermal or zero-point motion, which would blur the threshold. The electrons stay in their lowest state without spin, so excited states and doping play no part. The cell as a whole is neutral, though a vacancy and an interstitial in it can take opposite charges. Damage counts as lasting if it's still there at the end, however small the barrier to its healing, so much of it may not survive at room temperature. A stronger kick doesn't always leave more damage, and a narrow window of damage can be missed between the kicks that were tried, or below them.", "tests_of_the_method": "The cell's size, the friction and the rules for ending a trajectory were tested without DFT, on 180 thresholds in eight classical models of Si, diamond, SiC, GaN, CdTe, quartz and MgO, against longer runs in cells of about 4,000 atoms with no friction, and with the damage relaxed in both. Of the thresholds for any damage, 60% were the same and 86% within 20%, but 8% differed by over a factor of 1.5, and those for a vacancy and an interstitial did about as well. In the same models a search in steps of 9.5% found a lower window of damage in a tenth of the cases, a median 30% lower. The PAW files' errors at short range are from two free atoms' energy in r²SCAN, in VASP at 400 eV, less that with all electrons, in PySCF. Of 24 relaxed vacancy–interstitial pairs that were drawn at random (in Al2O3, AlN, GaAs, Ge, MgO, Si3N4, SiC, SiGe, SiO2), and run for 0.5 ps at about 250 K, 24 lasted. ", "lab_check": "In tetrahedral semiconductors this method passed its check against measurements. It sets r²SCAN's least threshold for a vacancy and an interstitial, over 10 to 16 directions, against one study's least threshold for each atom, as measured by irradiation with electrons: Si in Si, 10.4 against 12.9 eV (−19%, Loferski and Rappaport, Phys. Rev. 111, 432 (1958)); Ge in Ge, 9.52 against 14.5 eV (−34%, Loferski and Rappaport, Phys. Rev. 111, 432 (1958)); C in diamond, 31.1 against 35 eV (−11%, Phys. Rev. B 14, 3690 (1976)); C in SiC (3C), 18 against 21 eV (−14%, Limoge, C. R. Physique 9, 370 (2008)); As in GaAs, 10.4 against 10 eV (+4%, Barry et al., IEEE Trans. Nucl. Sci. 37, 1726 (1990)); P in InP, 10.4 against 8 eV (+30%, Massarani and Bourgoin, Phys. Rev. B 34, 2470 (1986)); Ga in GaN, 23.7 against 19 eV (+25%, IEEE Trans. Nucl. Sci. (2002)). The median error is 19%, against a pass mark of 25%. Of the 13 pairs whose measured values differ by a factor of 1.5 or more, 11 are in the right order, against a mark of 80%, and the error in their log ratios is 32% of those ratios' size, against a mark of 50%. Our rule for an empty site was changed after InP's first results had been seen. That is 7 of the 14 atoms that were planned, and the rest were left out for their cost and their little use in chips. Indium in InP wasn't among them, as its two measurements disagree (3 to 4 eV, and 6.7), but our 10.4 eV is at least 55% over both, and with 6.7 the pairs' order would just miss its mark. Our damage may be among any element and has to last only a picosecond or less, whereas a measurement is put down to one element, and sees only defects that last far longer.", "crystal_in_r²SCAN": {"name": "GaN (wurtzite structure)", "axes_in_which_directions_are_indexed_Å": {"a": [3.188, 0.0, 0.0], "b": [-1.594, 2.761, 0.0], "c": [0.0, 0.0, 5.192]}, "volume_per_atom_Å³": 11.42, "masses_Da": {"Ga": 69.72, "N": 14.01}, "shortest_distance_between_the_supercell's_images_Å": 14.1, "the_struck_atom's_bonds_Å": {"N": [1.95, 1.95, 1.95, 1.96]}, "the_struck_atom's_Bader_charge": 1.6, "mean_Bader_charges": {"Ga": 1.6, "N": -1.6}}, "threshold_in_r²SCAN_for_any_lasting_damage": {"least_found": {"eV": 23.7, "direction": "about 3° off the line of one of its bonds, away from that neighbour, 67° from pointing at a bonded neighbour"}, "mean_over_random_directions": {"eV": 38.7, "standard_error_eV": 4.8, "standard_error_as_percent": 12, "directions": 6}}, "threshold_in_r²SCAN_for_a_vacancy_and_an_interstitial": {"least_found": {"eV": 23.7, "direction": "about 3° off the line of one of its bonds, away from that neighbour, 67° from pointing at a bonded neighbour"}, "mean_over_random_directions": {"eV": 38.7, "standard_error_eV": 4.8, "standard_error_as_percent": 12, "directions": 6}}, "by_direction_in_r²SCAN": [{"direction": "about 3° off [0 0 0 1], 3° from pointing at a bonded neighbour", "unit_vector": [0.011, 0.051, 0.999], "for_any_lasting_damage_eV": 41.0, "for_a_vacancy_and_an_interstitial_eV": 41.0, "note": "The site that is emptied is one of N."}, {"direction": "about 3° off [0 0 0 −1], 69° from pointing at a bonded neighbour", "unit_vector": [0.041, 0.032, -0.999], "for_any_lasting_damage_eV": 59.0, "for_a_vacancy_and_an_interstitial_eV": 59.0, "note": "The site that is emptied is one of N. In this direction the damage was watched three times as long as in others, since that of one kick had healed, or seemed to change, after the usual time."}, {"direction": "about 3° off [1 1 −2 0], 33° from pointing at a bonded neighbour", "unit_vector": [0.454, 0.891, -0.002], "for_any_lasting_damage_eV": 70.8, "for_a_vacancy_and_an_interstitial_eV": 70.8, "note": "The site that is emptied is one of N.", "doubts": ["Some of these results are doubtful; see the notes after them."], "notes_on_the_results": {"doubts": ["At 67.5 eV a Ga–Ga distance fell to 1.34 Å, where these PAW files put two free atoms' energy 2.9 eV (4% of the kick) under that with all electrons.", "At 74.0 eV a Ga–Ga distance fell to 1.30 Å, where these PAW files put two free atoms' energy 4.1 eV (5% of the kick) under that with all electrons."]}}, {"direction": "about 3° off [1 0 −1 0], 59° from pointing at a bonded neighbour", "unit_vector": [0.888, 0.459, -0.024], "for_any_lasting_damage_eV": 49.1, "for_a_vacancy_and_an_interstitial_eV": 49.1}, {"direction": "about 3° off the line of one of its bonds, towards that neighbour, 3° from pointing at a bonded neighbour", "unit_vector": [-0.847, -0.433, -0.309], "for_any_lasting_damage_eV": 26.0, "for_a_vacancy_and_an_interstitial_eV": 26.0}, {"direction": "about 3° off the line of one of its bonds, away from that neighbour, 67° from pointing at a bonded neighbour", "unit_vector": [0.798, 0.517, 0.31], "for_any_lasting_damage_eV": 23.7, "for_a_vacancy_and_an_interstitial_eV": 23.7}, {"direction": "random direction 1, along [0.78 0.11 −0.89 −1], 52° from pointing at a bonded neighbour", "unit_vector": [0.537, 0.396, -0.744], "for_any_lasting_damage_eV": 28.4, "for_a_vacancy_and_an_interstitial_eV": 28.4}, {"direction": "random direction 2, along [−0.7 1 −0.3 0.12], 50° from pointing at a bonded neighbour", "unit_vector": [-0.672, 0.729, 0.129], "for_any_lasting_damage_eV": 34.2, "for_a_vacancy_and_an_interstitial_eV": 34.2}, {"direction": "random direction 3, along [−0.73 1 −0.27 −0.28], 43° from pointing at a bonded neighbour", "unit_vector": [-0.68, 0.677, -0.28], "for_any_lasting_damage_eV": 59.0, "for_a_vacancy_and_an_interstitial_eV": 59.0, "doubts": ["Some of these results are doubtful; see the notes after them."], "notes_on_the_results": {"doubts": ["At 61.6 eV the damage is inferred and wasn't seen, since its chain of replacements ran right across the periodic cell into the image of its own vacancy."]}}, {"direction": "random direction 4, along [0.91 −0.22 −0.69 −1], 48° from pointing at a bonded neighbour", "unit_vector": [0.633, 0.189, -0.751], "for_any_lasting_damage_eV": 28.4, "for_a_vacancy_and_an_interstitial_eV": 28.4}, {"direction": "random direction 5, along [−0.52 1 −0.48 0.13], 41° from pointing at a bonded neighbour", "unit_vector": [-0.51, 0.848, 0.143], "for_any_lasting_damage_eV": 44.8, "for_a_vacancy_and_an_interstitial_eV": 44.8}, {"direction": "random direction 6, along [−0.51 0.89 −0.38 −1], 42° from pointing at a bonded neighbour", "unit_vector": [-0.36, 0.523, -0.773], "for_any_lasting_damage_eV": 37.4, "for_a_vacancy_and_an_interstitial_eV": 37.4, "notes_on_the_results": {"doubts": ["The damage at 39.1 eV lies in a narrow window, since the next stronger kick that was tried, 42.8 eV, left none."]}}], "structures": {"about": "Lengths are in Å, positions are Cartesian, and atoms are counted from 0.", "primitive_cell": {"symbols": ["Ga", "Ga", "N", "N"], "cell": [[3.1878, 0.0, 0.0], [-1.5939, 2.7608, 0.0], [0.0, 0.0, 5.1916]], "positions": [[0.0, 1.8405, 0.0001], [1.5939, 0.9203, 2.5959], [0.0, 1.8405, 1.956], [1.5939, 0.9203, 4.5518]]}, "struck_atom_of_the_primitive_cell": 0, "supercell_in_primitive_vectors": [[3, 3, -2], [-3, -3, -2], [1, 5, 0]], "struck_atom_of_the_supercell": {"number": 0, "starts_at": [-3.187, -3.683, -10.383]}}, "run_times": ["a leg of a r²SCAN trajectory in VASP, 300 runs (192 atoms): 402 to 8,071 s each on 32 vCPUs (AMD EPYC, Intel Xeon).", "r²SCAN relaxation after a trajectory, in VASP, 15 runs (192 atoms): 580 to 3,665 s each on 32 vCPUs (AMD EPYC, Intel Xeon)."]}